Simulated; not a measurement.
{"formula": "Cu5MnBr12", "space_group": "C2/m", "property": "magnetic ground state among collinear orders", "method": {"name": "r²SCAN+U+rVV10 (U = 3 eV on Cu and 1.7 eV on Mn)", "program": "dft", "known_error": "On oxides and halides with a U in our tests, it told rightly whether a magnet has a net moment or is an antiferromagnet in 158 of 184, missed measured ordered moments by 0.3 μB on average, and gave an order to 10 of 11 that really have none. Its competing phases and elements may have used any of our builds. Put on one zero, their energies agreed within 0.13 meV per atom in nine of ten, but about one magnetic run in fifty ended in another state."}, "notes": ["The moments are spins alone, and a site's is that within a sphere whose radius is about 0.4 of its atom's shortest bond.", "A label such as Cu1 counts that element's sites, in the structure's order.", "In our tests on five chlorides and bromides, the gap in r²SCAN with a U was up to 1.5 eV too narrow.", "Where Cu is beyond divalent, the gap and the moments can be false: r²SCAN with a U gave both to LaCuO₃, whose films are paramagnetic metals (Wang et al., arXiv:2504.07369, 2025)."], "caution": "Some of these results are doubtful; see the notes after them.", "structure": {"cell": {"a": 6.972, "b": 10.6, "c": 12.586, "beta": 102.92}, "sites": [["Cu", "2a", 0, 0, 0], ["Cu", "4g", 0, 0.3327, 0], ["Cu", "4h", 0, 0.1688, 0.5], ["Mn", "2d", 0, 0.5, 0.5], ["Br", "4i", 0.0927, 0, 0.3871], ["Br", "4i", 0.3359, 0, 0.8801], ["Br", "8j", 0.0811, 0.3235, 0.3746], ["Br", "8j", 0.1662, 0.1667, 0.1186]], "relaxed_in": "r²SCAN+U+rVV10 (U = 3 eV on Cu and 1.7 eV on Mn)", "starting_structure": "a calculated one from the Alexandria database"}, "values": {"magnetic_order": "antiferromagnetic", "kind_of_order_is_decided_in_this_method": true, "net_moment_μB_per_formula_unit": 0.0, "site_moments_μB": {"Cu1": [0.46, -0.46], "Cu2": [0.48, -0.48], "Cu3": [0.47, -0.47], "Mn": [4.47, -4.47], "Br3": [0.1, -0.1], "Br4": [0.17, -0.17]}, "list_of_orders": [{"order": "the ground state's order (spins opposed in none of the Cu3–Mn pairs at 3.54 Å, all of the Cu2–Cu2 pairs at 3.55 Å, none of the Cu1–Cu2 pairs at 3.55 Å and none of the Cu1–Mn pairs at 6.46 Å)", "energy_meV_per_magnetic_atom": -13.9}, {"order": "spins opposed in none of the Cu3–Mn pairs at 3.54 Å, none of the Cu2–Cu2 pairs at 3.55 Å, half of the Cu1–Cu2 pairs at 3.55 Å and half of the Cu1–Mn pairs at 6.46 Å", "energy_meV_per_magnetic_atom": -13.9}, {"order": "spins opposed in all of the Cu3–Mn pairs at 3.54 Å, all of the Cu2–Cu2 pairs at 3.55 Å, half of the Cu1–Cu2 pairs at 3.55 Å and none of the Cu1–Mn pairs at 6.46 Å", "energy_meV_per_magnetic_atom": -7.4}, {"order": "Cu opposed to Mn (spins opposed in all of the Cu3–Mn pairs at 3.54 Å, none of the Cu2–Cu2 pairs at 3.55 Å, none of the Cu1–Cu2 pairs at 3.55 Å and all of the Cu1–Mn pairs at 6.46 Å)", "energy_meV_per_magnetic_atom": -6.2}, {"order": "parallel spins", "energy_meV_per_magnetic_atom": 0}]}, "ground_state": {"method": "r²SCAN+U+rVV10", "program": "dft", "energy_above_hull_meV_per_atom": 13}, "notes_on_the_results": {"notes": ["By their coarse meshes of k-points, the list's energies can be several meV off.", "The crystal's relaxation moved far from the starting structure.", "Spins are parallel out to 3.53 Å, and opposed in all of the Cu2–Cu2 pairs at 3.55 Å and in all of the Cu3–Cu3 pairs at 3.58 Å. The spins form (1 1 −1) layers 1.9 Å apart, three up and three down.", "This is the lowest state found from 17 collinear starts. The list's distances and energies, per Cu or Mn atom, are from rougher runs with fewer k-points, on the structure relaxed from parallel spins. With the two compared states relaxed and with the full k-points, this state lies 14.9 meV per Cu or Mn atom below parallel spins. The list leaves out further states, from −7.3 up.", "In its magnetic order, a distortion strains the crystal by up to 0.3%, which is averaged out in the structure that is given.", "The electrons with a U may settle in several states, and this is the lowest that a search found in this cell."]}}